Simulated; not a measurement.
{"formula": "Fe(IO3)3", "space_group": "P6_3", "property": "surface energy and band edges", "of": {"face": "(1 1 -2 1)", "terminations": ["FeO, with O at 0.14 Å beneath it as cut", "O, with O at 0.16 Å and I2O at 0.77 Å beneath it as cut"]}, "method": {"name": "r²SCAN on a slab", "program": "dft"}, "notes": ["The cut breaks 4.4 Fe–O (2.00 to 2.02 Å) bonds per nm², for the two new faces together.", "The slab's two sides differ, so its energy and stress are their means, and any pair of numbers is in the order of the terminations.", "The slab is bare and stoichiometric. A learned potential (PET-OMat) chose its cut.", "The values leave out spin–orbit coupling.", "The remaining notes are on the crystal's structure and ground state.", "r²SCAN can choose the wrong magnetic order, or give one to a crystal that really has none."], "caution": "Some of these results are doubtful; see the notes after them.", "structure": {"cell": {"a": 9.277, "c": 5.251}, "sites": [["Fe", "2b", "1/3", "2/3", 0], ["I", "6c", 0.0216, 0.3363, 0.3621], ["O", "6c", 0.0503, 0.2229, 0.1112], ["O", "6c", 0.1273, 0.5466, 0.2169], ["O", "6c", 0.1885, 0.7115, 0.7705]], "relaxed_in": "r²SCAN", "starting_structure": "a calculated one from the Materials Project", "slab": {"atoms": 130, "thickness_A": 17.4, "surface_cell": {"a": 10.66, "b": 10.66, "gamma": 97.8}}}, "values": {"mean_surface_energy_J_per_m2": null, "ionisation_energy_eV": null, "electron_affinity_eV": null}, "ground_state": {"method": "r²SCAN", "program": "dft", "energy_above_hull_meV_per_atom": 0, "magnetic_order": "antiferromagnetic"}, "notes_on_the_results": {"notes": ["Those differ slightly, which adds to the error of any difference between the runs, and can by itself fail a check.", "As cut, the slab has an electric field inside, from a polar cut or from charge that passes between its sides, and it wasn't relaxed. Another termination of this face needn't have one. Such a field tilts a slab's levels, and makes its energy depend on its thickness. So its figures are unreliable, and none is given as a value.", "The remaining notes are on the crystal's structure and ground state.", "Without a U, the gap in r²SCAN of a compound with moments on an open d shell can be several times too narrow."], "on_the_method": {"known_error": "None applies, since it gives no value."}}, "run_times": {"this_property": ["The learned potential PET-OMat, first guess at the structure, which DFT may not use (26 atoms): 12 s on 4 vCPUs (AMD EPYC).", "The learned potential PET-OMat, screening and relaxations of candidate slabs, 5 runs: from 1.9 min (at most 96 atoms, 1 face) to 14 min (at most 200 atoms, 8 faces) on 16 vCPUs, summing to 25 min.", "r²SCAN relaxation in a fixed cell, 5 runs (spin-polarised, cell with vacuum): from 1.9 min (52 atoms, 8 k-points, 10 steps) to 5.5 min (130 atoms, 4 k-points, 9 steps) on 16 vCPUs (AMD EPYC), summing to 15 min.", "r²SCAN single point, 13 runs (spin-polarised): from 11 s (26 atoms, 36 k-points) to 5.0 min (26 atoms, 684 k-points) on 16 vCPUs, summing to 21 min.", "r²SCAN single point (26 atoms, 28 k-points, spin-polarised): 61 s on 4 vCPUs (AMD EPYC).", "r²SCAN single point (130 atoms, 36 k-points, spin-polarised, cell with vacuum): 19 min on 32 vCPUs (Intel Xeon).", "r²SCAN single point with band energies, 3 runs (spin-polarised): from 15 s (26 atoms, 36 k-points, bands at 1 k-point) to 10 min (130 atoms, 8 k-points, bands at 22 k-points, cell with vacuum) on 16 vCPUs (AMD EPYC), summing to 14 min.", "HSE06 single point with band energies (26 atoms, 36 k-points, bands at 7 k-points, spin-polarised): 3.0 min on 16 vCPUs (AMD EPYC).", "HSE06 single point, 2 runs (spin-polarised, cell with vacuum): 3.8 min (52 atoms, 6 k-points) and 4.6 min (78 atoms, 3 k-points) on 16 vCPUs (AMD EPYC).", "r²SCAN single point (78 atoms, 9 k-points, spin-polarised, cell with vacuum): 17 min on 32 vCPUs (Intel Xeon).", "r²SCAN single point (78 atoms, 36 k-points, spin-polarised, cell with vacuum): 13 min on 16 vCPUs (AMD EPYC).", "Together these used 46 vCPU-hours.", "These runs were for 5 cuts of its faces together."]}}